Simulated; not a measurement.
{"formula": "Hg2Ni2OF6", "space_group": "Fd-3m", "property": "effective masses", "method": {"name": "r²SCAN+U without spin–orbit coupling or phonons, as the bare bands' conductivity masses, averaged over each edge's carriers at 300 K", "program": "The DFT code and BoltzTraP2 26.3.1", "known_error": "We have no test on magnets, whose masses depend strongly on the functional and the U."}, "notes": ["The distance to the next band is the least at one k-point, among the states within 0.1 eV of the edge.", "The masses are averaged over magnetic domains.", "Spin–orbit coupling on its heavy atoms can change the masses markedly.", "The moments are held in their order, which a real crystal may have lost at 300 K. Another order, even of nearly the same energy, can halve or double a heavy mass.", "These masses can depend strongly on the U, and with the same U two codes differed by a quarter in one of our tests. Real carriers in such a crystal may hop as small polarons, which are left out.", "The remaining notes are on the crystal's structure and ground state.", "In our tests on five chlorides and bromides, the gap in r²SCAN with a U was up to 1.5 eV too narrow. We have tested no fluoride, whose gap may be several eV too narrow.", "With spin–orbit coupling a gap in r²SCAN+U is usually too narrow, so it needn't be nearer the real one than the gap without.", "r²SCAN+U can choose the wrong magnetic order, or give one to a crystal that really has none."], "caution": "Some of these results are doubtful; see the notes after them.", "structure": {"origin_choice": 2, "cell": {"a": 10.363}, "sites": [["Hg", "16c", 0, 0, 0], ["Ni", "16d", 0.5, 0.5, 0.5], ["O", "8a", 0.125, 0.125, 0.125], ["F", "48f", 0.426, 0.125, 0.125]], "relaxed_in": "r²SCAN+U (U = 2.4 eV on Ni)", "starting_structure": "a measured one from the Crystallography Open Database"}, "values": {"electron_mass_mₑ": 0.44, "electron_density_of_states_mass_mₑ": 0.43, "effective_density_of_conduction_states_at_300_K_per_cm3": 7e+18, "conduction_bottom_at": "Γ", "distance_to_the_next_conduction_band_of_its_spin_eV": 3.24, "hole_mass_mₑ": 2.1, "hole_density_of_states_mass_mₑ": 2.2, "effective_density_of_valence_states_at_300_K_per_cm3": 8e+19, "valence_top_at": "Γ", "distance_to_the_next_valence_band_of_its_spin_eV": 0.06}, "ground_state": {"method": "r²SCAN+U", "program": "dft", "energy_above_hull_meV_per_atom": 0, "magnetic_order": "antiferromagnetic"}, "notes_on_the_results": {"notes": ["The gap of these bands, 1.09 eV, is well under HSE06's, 2.10, but HSE06 can overstate the gaps of such compounds, so either may be the nearer."]}, "run_times": {"this_property": ["r²SCAN+U single point with band energies, 6 runs (22 atoms, 5×5×5 k-mesh, spin-polarised): from 15 s (bands at 4 k-points) to 56 s (bands at 320 k-points) on 16 vCPUs (AMD EPYC), summing to 3.4 min.", "BoltzTraP2, band interpolation and Boltzmann transport (22 atoms, 12 bands, 286 irreducible k-points): 21 s on 4 vCPUs (AMD EPYC).", "Together these used 56 vCPU-minutes."]}}